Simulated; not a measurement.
{"formula": "Ag2HfF6", "space_group": "P-62m", "property": "spin–orbit splittings at the band edges", "method": {"name": "r²SCAN with spin–orbit coupling", "program": "dft", "known_error": "In our tests on 11 semiconductors with no atom heavier than tellurium, r²SCAN's split-off energies were typically 5% under the measured ones (in Carrier and Wei, arXiv:cond-mat/0403409), while its gaps are usually too narrow, and its spin splittings have had only one test against measurement (Sakano et al., arXiv:1205.3005)."}, "notes": ["The bands, and so the gap, were made self-consistent with spin–orbit coupling, with no atom moved.", "The remaining notes are on the crystal's structure and ground state.", "r²SCAN puts Cu's and Ag's filled d levels too high, so such a compound's gap is typically 1 to 2 eV too narrow, and can close.", "With spin–orbit coupling a gap in r²SCAN is usually too narrow, so it needn't be nearer the real one than the gap without."], "caution": "The crystal's structure or ground state is in some doubt; see the notes after the results.", "values": {"r²SCAN_gap_without_the_coupling_eV": 3.02, "r²SCAN_gap_with_the_coupling_eV": 2.81, "valence_top_at": "A", "conduction_bottom_at": "Γ", "valence_spin_splitting_meV": 0, "valence_spin_splitting_coefficient_α_eV_Å": "under 0.05", "conduction_spin_splitting_meV": 0, "conduction_spin_splitting_coefficient_α_eV_Å": "under 0.05"}, "structure": {"cell": {"a": 6.143, "c": 3.411}, "sites": [["Ag", "2c", "1/3", "2/3", 0], ["Hf", "1b", 0, 0, 0.5], ["F", "3f", 0.2279, 0, 0], ["F", "3g", 0.664, 0, 0.5]], "relaxed_in": "r²SCAN", "starting_structure": "a calculated one, made by putting other elements into a structure from the Materials Project or the Crystallography Open Database and relaxing it with the learned potential PET-OMat"}, "ground_state": {"method": "r²SCAN", "program": "dft", "energy_above_hull_meV_per_atom": 15, "magnetic_order": "none"}, "notes_on_the_results": {"notes": ["Without the coupling, the valence edge at A has three levels within 60 meV. With it, the second pair of levels there lies 119 meV lower than the first, and the third 158 meV lower. The closest fit to one threefold level has a split-off energy of 131 meV, with the reverse of the coupling's sign in p orbitals. That doesn't count as a value, since without the coupling another level lies only 84 meV beyond them, and may be among those pairs.", "Without the coupling, the conduction edge isn't a threefold level that lies clear of the other bands, so it gets no split-off energy.", "Spins at the valence edge: the band's two branches lie within 1 meV of each other. Near A they have no splitting that is linear in k, or one with a coefficient under 0.05 eV Å.", "Spins at the conduction edge: the band's two branches lie within 1 meV of each other. Near Γ they have no splitting that is linear in k, or one with a coefficient under 0.05 eV Å.", "The remaining notes are on the crystal's structure and ground state.", "The crystal lies 15 meV per atom above another structure of this formula, one built by analogy with a form of K₂HfF₆, in space group C2/c."]}, "run_times": {"this_property": ["r²SCAN+SOC single point with band energies (9 atoms, 112 k-points, with a search for the band edges over many further k-points): 15 s on 16 vCPUs (AMD EPYC)."]}}